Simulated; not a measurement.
{"step": "CH3CH(CH3)NH* → CH3CH(CH3)N* + H*", "face": "θ-CuAl₂(101)", "about": "Part of a network of reactions for the thermal atomic layer deposition of CuAl2 on itself. The slab was cut from the crystal at rev-vdW-DF2's lattice (a = 6.044, c = 4.870 Å), and is 6.3 Å thick, with its lowest 42% of atoms held and Al and Cu outermost. In rev-vdW-DF2 its surface energy is 20% above that of the lowest face that was tried, (001), at chemical potentials midway between those of the film's equilibria with its two neighbouring solids. In rev-vdW-DF2's tests of this slab with Cl, CO and an adatom, a finer k-mesh than the energies' moved an energy of adsorption by up to 0.03 eV (2.5%), a wider cell (where the site was the same) by 0.01 eV (1.1%), and more held layers by 0.11 eV (10.4%), where the percentages are of those energies' mean size. By rev-vdW-DF2's static energies this ending would take up more Al even at the film's Al-poor limit, so a lone fragment here binds to a face that would probably be partly covered. The film is taken to be this form of the crystal, though it may grow in another, or be amorphous.", "method": "Plane-wave PAW DFT in our DFT code. rev-vdW-DF2 made the structures and vibrations, from starts that learned potentials proposed, and r²SCAN+rVV10, optB88-vdW and RPBE are single points on those structures. optB88-vdW is close kin to rev-vdW-DF2, so their agreement shows little, and RPBE has no dispersion, so it binds large fragments too weakly. A star marks what is adsorbed. Each fragment is alone in its cell on a clean face, where a film that grows is crowded and rough. Energies are electronic, with no zero-point energy unless they say so. The slab is Al48Cu24, with its lowest 30 atoms held, in a cell of 1.41 nm² by 25 Å, with a dipole correction. Its k-mesh is 2×2 shifted for structures and 3×3 shifted for energies, which are extrapolated from a Gaussian smearing of 0.2 eV. Each energy had a search for lower electronic states. rev-vdW-DF2's also tested for a magnet, and the other methods have spin only where it found one. Wavenumbers are with the slab held still, so by the reduced mass the stretch of a bond to one of its atoms is too low, by up to about half where that atom is much the lighter. Reactants and products are each at their lowest found, and apart, from runs that aren't among those timed here. Atoms count as bonded within 1.22 times the sum of their covalent radii plus 0.1 Å, and hollows of different stacking aren't told apart.", "search": "The learned potential PET-MAD began 18 scans and 40 guesses with the bonds half made, and refined the lowest, which it also tried at 24 other places. Another learned potential climbed from 32 copies of the lowest tops. DFT tried 4 of the lowest paths, and a lower one may exist. Moves between sites and conformers are taken to be faster than the step. One calculator jumped between all these structures, which is the likely cause of any warning on its trajectory's energy.", "known_errors": ["Against 15 barriers of small molecules on Ru, Rh, Ir and NiAl, derived from measurements (three are those of functionals that match molecular beams, one of them RPBE), the mean absolute error was 0.41 eV (46% of the mean size) in rev-vdW-DF2, 0.50 (55%) in r²SCAN+rVV10, 0.35 (39%) in optB88-vdW and 0.16 (18%) in RPBE. On average rev-vdW-DF2 put the 7 from the gas 0.56 eV (77%) too low, the 5 splittings on the surface 0.29 eV (31%) too low and the 3 recombinations 0.28 eV (22%) too high. In rev-vdW-DF2, 29 differences between them of over 0.2 eV (0.87 on average) were 58% off, and 86% had the right sign. So rev-vdW-DF2 missed our pass mark (0.2 eV and 25%, with differences under 50% off and 85% right in sign). RPBE met it. Trends between faces are barely tested. No measured case had a halogen, a precursor or a large ligand, or was on Mo or a silicide.", "A random 162 steps were searched again on PET-MAD alone, about three times as hard and from another seed. In rev-vdW-DF2 its top was over 0.1 eV lower (about 14% of a typical barrier) in 24, and that much higher in 11. Only 10 of the lower ones were converged saddles that lead to the products, and those were at most 0.5 eV lower.", "As a test of the program alone, VASP made r²SCAN+rVV10 single points on the same structures for 1099 steps of smaller fragments without spin. Its barriers differed from our DFT code's by a mean 0.004 eV (0.6% of their mean size), and by at most 0.03."], "outcome": "The top is a saddle that was converged on DFT's forces, with a negative curvature along its mode. DFT relaxations from its two sides gave the structures before and after it. Those could stop at 0.05 eV/Å, so either may be a shelf and no true minimum.", "top_above_the_reactants_eV": {"rev-vdW-DF2": 1.37, "r²SCAN+rVV10": 1.59, "optB88-vdW": 1.38, "RPBE": 1.51, "range": "0.22 eV, 15% of their mean size (0.22 eV without RPBE)"}, "reaction_energy_eV": {"rev-vdW-DF2": -0.01, "r²SCAN+rVV10": 0.03, "optB88-vdW": -0.07, "RPBE": 0.12, "range": "0.19 eV, of values near zero (0.10 eV without RPBE)", "signs": "differ, but only by RPBE's"}, "rates": {"about": "By transition-state theory, at kT/h over the highest in free energy of the top and the two sides, with no tunnelling, diffusion or count of equivalent paths. Where two fragments meet, a constant is per site, and is to be multiplied by both coverages. The adsorbate's atoms vibrate harmonically on a rigid slab, with imaginary modes and those under 50 cm⁻¹ raised to that, which understates the entropy of what is loosely bound.", "°C": [200, 300, 400], "forward": {"rev-vdW-DF2_zero_point_change_to_the_top_eV": -0.22, "rev-vdW-DF2_prefactor_over_the_top_at_300_°C_per_s": "6.9e+12", "log10_rate_constant_per_s": {"rev-vdW-DF2": [0.6, 2.8, 4.3], "r²SCAN+rVV10": [-1.8, 0.8, 2.7], "optB88-vdW": [0.4, 2.7, 4.2], "RPBE": [-1.0, 1.5, 3.3], "range": [2.4, 2.0, 1.6], "range_without_RPBE": [2.4, 2.0, 1.6]}}, "backward": {"rev-vdW-DF2_zero_point_change_to_the_top_eV": -0.07, "rev-vdW-DF2_prefactor_over_the_top_at_300_°C_per_s": "1.1e+13", "log10_rate_constant_per_s": {"rev-vdW-DF2": [-0.9, 1.5, 3.3], "r²SCAN+rVV10": [-2.8, 0.0, 2.0], "optB88-vdW": [-1.7, 0.9, 2.8], "RPBE": [-1.1, 1.4, 3.2], "range": [1.9, 1.5, 1.3], "range_without_RPBE": [1.9, 1.5, 1.3]}}}, "in_rev-vdW-DF2": {"apart": {"CH3CH(CH3)NH*": "N to 1 Al and 1 Cu", "CH3CH(CH3)N*": "N to 2 Al and 1 Cu", "H*": "H to 1 Al and 1 Cu"}, "along_the_path": {"before": {"eV_against_the_top_on_the_structures_mesh": -1.07, "parting_N11–H12_Å": 1.03, "bonded": "N to 2 Al"}, "top": {"eV_against_the_top_on_the_structures_mesh": 0.0, "parting_N11–H12_Å": 1.53, "bonded": "N to 2 Al; H to 1 Al and 1 Cu"}, "after": {"eV_against_the_top_on_the_structures_mesh": -1.27, "parting_N11–H12_Å": 3.74, "bonded": "N to 2 Al and 1 Cu; H to 1 Al and 1 Cu"}}, "at_the_top": {"bonds_to_the_slab_Å": {"N11–Al(s)": [1.9, 1.98], "H12–Cu(s)": [1.79], "H12–Al(s)": [1.96]}, "own_bonds_Å": {"C1–C5": 1.53, "C5–C7": 1.53, "C5–N11": 1.48}, "bader_charge_e": -1.28, "bader_charges_e": {"C1": 0.01, "C5": 0.34, "C7": 0.01, "N11": -1.58}, "work_function_eV": {"clean": 4.6, "with_it": 4.24}, "d_band_centre_of_the_bonded_atoms_when_clean_eV": -3.3, "largest_move_of_a_slab_atom_Å": 0.67, "wavenumbers_cm-1": "1224i 43 64 90 179 249 253 272 316 401 497 578 686 824 900 926 945 980 1090 1119 1147 1287 1303 1343 1361 1424 1429 1440 1447 2862 2912 2922 2977 2988 2998 3008", "structure_Å": "C1 0.00 0.00 2.96; H2 0.02 -0.04 4.06; H3 -0.01 -1.03 2.57; H4 -0.94 0.49 2.66; C5 1.22 0.76 2.43; H6 1.18 1.79 2.83; C7 2.52 0.11 2.90; H8 3.40 0.68 2.55; H9 2.60 -0.92 2.52; H10 2.56 0.07 4.00; N11 1.16 0.86 0.95; H12 2.12 1.99 0.57; Al(s) 2.46 0.35 -0.45; Al(s) -0.36 1.38 -0.05; Cu(s) 3.54 2.68 -0.26"}}, "run_times": ["a search for a fragment's poses with the learned potential PET-MAD (84 atoms): 424 s on 16 vCPUs (AMD EPYC).", "a search for a step's saddles with the learned potential PET-MAD (84 atoms): 1,264 s on 16 vCPUs (AMD EPYC).", "rev-vdW-DF2 search for a saddle and its ends in our DFT code, with the learned potential PET-MAD choosing the steps, 2 runs (84 atoms): 421 to 837 s each on 16 vCPUs (AMD EPYC).", "rev-vdW-DF2 relaxation of a slab in our DFT code (72 atoms): 53 s on 16 vCPUs (Intel Xeon).", "rev-vdW-DF2 single point on a slab in our DFT code, with a search for lower electronic states, 3 runs (72 to 84 atoms): 18 to 295 s each on 16 vCPUs (AMD EPYC, Intel Xeon).", "r²SCAN+rVV10 single point on a slab in our DFT code, with a search for lower electronic states, 2 runs (72 to 84 atoms): 237 to 322 s each on 16 vCPUs (Intel Xeon).", "optB88-vdW single point on a slab in our DFT code, with a search for lower electronic states, 2 runs (72 to 84 atoms): 32 to 50 s each on 16 vCPUs (AMD EPYC, Intel Xeon).", "RPBE single point on a slab in our DFT code, with a search for lower electronic states, 2 runs (72 to 84 atoms): 27 to 70 s each on 16 vCPUs (AMD EPYC).", "searches for saddles and their ends with a learned potential, and not DFT (84 atoms): 20 s on one shared H100.", "rev-vdW-DF2 force constants of an adsorbate by finite differences in our DFT code, 2 runs (84 atoms): 589 to 597 s each on 16 vCPUs (AMD EPYC, Intel Xeon)."]}